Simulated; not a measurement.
{"formula": "Ag2ZnSiS4", "space_group": "Pc", "property": "barrier to an ion's migration", "of": {"ion": "Ag", "charge": 1, "mechanism": "vacancy", "path": "the easiest that leads in all three directions"}, "method": {"name": "r²SCAN in a supercell, on paths from nudged elastic bands in the learned potential PET-MAD", "program": "The DFT code, with UPET 0.3.1 and ASE 3.30 for the paths", "known_error": "For vacancies of singly charged cations in eleven crystals in our tests, plain r²SCAN missed measured barriers by 0.1 eV on average, and at worst by 0.3 eV."}, "notes": ["The barrier is the least energy, above the lowest form of one isolated vacancy, at which the hops that were found join into one network in three directions. The energy to make the vacancy, its binding to other defects, and zero-point motion are left out.", "The supercell has 64 atoms and repeats every 12.1 Å, with the crystal's lattice held. The vacancy is made by removing Ag⁺, against a uniform background charge, so no polaron goes with it.", "The potential's own values, the neighbours at the saddle and the size corrections come from structures that the learned potential PET-MAD relaxed and DFT didn't. The potential was trained on r²SCAN, and has no notion of charge.", "Each energy has its own size correction, for the strain between the defect and its periodic copies, which the potential finds in a cell of 256 atoms.", "An element's sites are numbered in the order in which the structure lists them.", "Fixed settings of the search for hops, unless a run says otherwise: BFGS relaxes the defect's forms to 0.015 eV/Å or for 150 steps, whichever comes first. A band starts with 5 to 9 images between its ends, and has springs of 1 eV/Å² and the improved tangent. FIRE moves it to 0.3 eV/Å or for 25 steps, and then, with its top image climbing and looser limits for the others, to 0.04 eV/Å or for 80 steps. A band that passes a resting place is split there. A top image that hasn't settled is then moved on its own, by BFGS. A hop is given up if its ends relax to other places, if over 0.12 eV/Å is left on its top image, or if an atom jumps over 2.2 Å between images. In a larger cell BFGS relaxes each form and saddle to 0.01 eV/Å or for 110 steps, with a saddle kept from moving along its band. Any band still running 120 minutes into the search is stopped, and so is any relaxation at 180 minutes.", "Fixed settings of DFT's correction of a hop: it takes up to 10 quasi-Newton steps, which start from the potential's force constants and move no atom over 0.2 Å. They end once the next is predicted to change the energy by under 0.02 eV, or 0.06 after the last that is allowed, and that change is added. A saddle whose first forces reach 0.15 eV/Å (rms) is also tested by a step off it, if any step is left.", "The remaining notes are on the crystal's structure and ground state.", "r²SCAN puts Cu's and Ag's filled d levels too high, so such a compound's gap is typically 0.6 to 1.1 eV too narrow, and can close."], "caution": "Some of these results are doubtful; see the notes after them.", "values": {"barrier_in_all_three_directions_eV": 0.52, "hops_calculated_in_DFT": [{"between": "Ag2 and Ag1", "length_Å": 3.97, "direction": "along ⟨121⟩", "saddle_above_the_lowest_form_eV": 0.48}, {"between": "Ag2 and Ag1", "length_Å": 3.86, "saddle_above_the_lowest_form_eV": 0.51}, {"between": "Ag2 and Ag1", "length_Å": 4.02, "saddle_above_the_lowest_form_eV": 0.52}], "energy_above_the_lowest_form_eV": {"Ag2": 0.0, "Ag1": 0.0}, "neighbours_of_the_moving_ion": {"at_the_limiting_saddle": "3 S at 2.35 to 2.75 Å, 1 more S at 2.76 Å and 1 Zn at 3.14 Å", "nearest_other_atom_there": "Si at 3.15 Å", "nearest_S_there_had_they_not_moved": "2.10 to 2.79 Å", "nearest_S_when_it_is_on_its_lattice_site": "4 at 2.55 to 2.61 Å"}, "size_correction_in_the_barrier_eV": 0.0, "by_the_learned_potential_alone": {"barrier_in_all_three_directions_eV": 0.49, "energies_along_the_limiting_hop_without_size_correction_eV": [0.0, 0.1, 0.26, 0.39, 0.48, 0.41, 0.27, 0.1, 0.02], "limiting_hop_bows_by_Å": 0.6}}, "structure": {"cell": {"a": 6.427, "b": 6.553, "c": 10.163, "beta": 128.8}, "sites": [["Ag", "2a", 0, 0.1536, 0], ["Ag", "2a", 0.234, 0.3205, 0.7475], ["Zn", "2a", 0.7418, 0.3142, 0.242], ["Si", "2a", 0.4979, 0.184, 0.4951], ["S", "2a", 0.1529, 0.1994, 0.4816], ["S", "2a", 0.4096, 0.3156, 0.2733], ["S", "2a", 0.6124, 0.1265, 0.0075], ["S", "2a", 0.8166, 0.3406, 0.7188]], "relaxed_in": "r²SCAN", "starting_structure": "a calculated one from the Materials Project"}, "ground_state": {"method": "r²SCAN", "program": "dft", "energy_above_hull_meV_per_atom": 0, "magnetic_order": "none"}, "notes_on_the_results": {"notes": ["As the potential relaxes it, without DFT, the vacancy is lowest at Ag2. It is 0.02 eV higher at Ag1.", "For the lowest vacancy, the limiting saddle, the other form and the other saddles, DFT's energy is that of a structure which the potential relaxed and DFT didn't, since DFT's forces on it were already small. The path also needs 1 other kind of hop, with a lower saddle, which this calculation left to the potential.", "On the potential's vacancy and saddle, r²SCAN found forces of 0.04 eV/Å (rms), so small that the energy to be gained by relaxing was only estimated.", "The easiest path, which crosses the crystal along b, takes 0.48 eV, by a calculation that rests partly on structures which only the potential relaxed.", "In the supercell the potential has 0.47 eV for the saddle that limits its own easiest path, and on the same structures, with no atom moved, a second potential, PET-OMat, has 0.49 eV.", "The search follows a limited number of forms and hops, and can miss a lower path. Of 8 candidate hops, 5 were followed to a saddle."]}, "run_times": {"this_property": ["The learned potential PET-MAD, relaxations and nudged elastic bands for a vacancy's hops (63 atoms, at least 5 paths, minima and saddles relaxed again with 255 atoms): 2.0 min on 16 vCPUs (AMD EPYC).", "The learned potential PET-MAD, finite-difference Hessian to precondition DFT's steps, 5 runs (63 atoms): 43 to 48 s each on 4 vCPUs (AMD EPYC), summing to 3.7 min.", "r²SCAN single point, 5 runs (63 atoms, 1 k-point, charged cell): 18 to 22 s each on 4 vCPUs (AMD EPYC), summing to 1.7 min.", "Together these used 54 vCPU-minutes."]}}